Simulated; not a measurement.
{"formula": "ScHfRh", "space_group": "P4/nmm", "property": "relaxed structure and formation energy", "method": {"name": "r²SCAN", "program": "dft", "known_error": "On alloys and other crystals with few anions or none in our tests, it missed measured formation enthalpies by 0.05 eV per atom and volumes by 1.5% on average. Its competing phases and elements may have used any of our builds. Put on one zero, their energies agreed within 0.13 meV per atom in nine of ten, but about one magnetic run in fifty ended in another state."}, "notes": ["A learned potential took the relaxation's first steps, and DFT finished it. No distortion of lower symmetry was looked for, except any that an order of spins or orbitals brings, so the crystal may be unstable against one.", "The values with spin–orbit coupling rest on a further run, with no atom moved and the spins started along c. All the others leave it out.", "The hull is built from a list of measured and predicted phases of these elements, in the same method. Most of those were relaxed by a learned potential and then loosely by DFT, which in a few left the potential's cell as it was.", "In our tests the cohesive energies of 22 transition metals missed by 0.4 eV per atom on average, and a compound carries its elements' errors in proportion.", "The states at the Fermi level are averaged over about 0.1 eV.", "The formation energy is relative to hcp Sc (ferromagnetic in r²SCAN, unlike the real metal; the moments lower that metal by about 40 meV per Sc atom), hcp Hf and fcc Rh.", "Our list of phases has no other structure of this formula, so none was compared.", "r²SCAN can give a metal moments that are too large, or that the real one lacks, and can choose the wrong order."], "structure": {"origin_choice": 2, "cell": {"a": 3.251, "c": 10.724}, "sites": [["Sc", "2c", 0.25, 0.25, 0.1053], ["Hf", "2c", 0.25, 0.25, 0.4053], ["Rh", "2c", 0.25, 0.25, 0.7456]], "relaxed_in": "r²SCAN", "before_relaxation": {"source": "a calculated one from the Alexandria database", "space_group": "P4/nmm", "origin_choice": 2, "cell": {"a": 3.283, "c": 10.67}, "sites": [["Sc", "2c", 0.25, 0.25, 0.1073], ["Hf", "2c", 0.25, 0.25, 0.4058], ["Rh", "2c", 0.25, 0.25, 0.7459]]}}, "values": {"formation_energy_eV_per_atom": -0.655, "energy_above_hull_meV_per_atom": 61, "cohesive_energy_eV_per_atom": 5.93, "band_gap_eV": 0.0, "states_at_fermi_level_per_eV_per_atom": 0.6, "unenhanced_sommerfeld_coefficient_mJ_per_K2_per_mol_of_atoms": 1.4, "density_g_per_cm3": 9.56, "volume_Å3_per_atom": 18.89, "magnetic_order": "ferromagnetic", "kind_of_order_is_decided_in_this_method": true, "net_moment_μB_per_formula_unit": 0.68, "formation_energy_with_spin_orbit_eV_per_atom": -0.657, "band_gap_with_spin_orbit_eV": 0.0, "states_at_fermi_level_with_spin_orbit_per_eV_per_atom": 0.61, "dimensions_of_bonding": 3, "is_polar": false, "nearest_neighbours_Å": {"Sc–Rh": 2.8, "Hf–Rh": 2.81}, "neighbours": {"Sc": "4 Rh at 2.80 Å, 1 Hf at 3.22 Å and 8 Sc (4 at 3.22 and 4 at 3.25 Å)", "Hf": "4 Rh at 2.81 Å, 8 Hf (4 at 3.07 and 4 at 3.25 Å) and 1 Sc at 3.22 Å", "Rh": "4 Sc at 2.80 Å, 4 Hf at 2.81 Å and 4 Rh at 3.25 Å"}, "lowest_mixture_of_other_formulas": [{"formula": "ScRh", "space_group": "Pm-3m", "share_of_atoms": 0.667, "formation_energy_eV_per_atom": -1.075, "structure_is_from": "the Materials Project"}, {"formula": "Hf", "share_of_atoms": 0.333}], "energy_above_that_mixture_meV_per_atom": 61}, "run_times": {"relaxation_and_ground_state": ["The learned potential PET-MAD, first guess at the structure, which DFT may not use (6 atoms): 10 s on 4 vCPUs (Intel Xeon).", "r²SCAN single point, 6 runs: from 9 s (6 atoms, 288 k-points, light settings) to 35 s (6 atoms, 968 k-points, spin-polarised) on 4 vCPUs (AMD EPYC), summing to 2.1 min.", "r²SCAN single point, 3 runs (spin-polarised): from 20 s (12 atoms, 144 k-points, light settings) to 33 s (24 atoms, 72 k-points, light settings) on 16 vCPUs (AMD EPYC), summing to 77 s.", "r²SCAN relaxation, 4 runs (spin-polarised): from 13 s (6 atoms, 324 k-points, 6 steps) to 1.9 min (24 atoms, 192 k-points, 5 steps) on 16 vCPUs (AMD EPYC), summing to 4.2 min.", "r²SCAN single point, 3 runs (spin-polarised, light settings): from 53 s to 1.8 min (both of those: 12 atoms, 144 k-points) on 4 vCPUs (AMD EPYC), summing to 4.3 min.", "r²SCAN single point with band energies (6 atoms, 968 k-points, bands at 196 k-points, spin-polarised): 13 s on 16 vCPUs (AMD EPYC).", "r²SCAN single point with density of states (6 atoms, 243 k-points, 1,944-point k-mesh for the density of states, spin-polarised): 9 s on 16 vCPUs (AMD EPYC).", "r²SCAN+SOC single point with density of states (6 atoms, 243 k-points, 1,944-point k-mesh for the density of states): 32 s on 16 vCPUs (AMD EPYC).", "Together these used 2.2 vCPU-hours."]}}